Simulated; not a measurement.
{"subject": "A step of wet etching: the Y–O bond of Y(OH)F(H₂O)–OY(OH)₂(H₂O), attacked in water by OH⁻, with 3 further water molecules", "context": "The cluster is a free molecule that stands for one site of Y₂O₃, with no lattice to hold it. A metal starts with at most four neighbours here, fewer than it has in many solids, and so may react far more easily than its film. Its levels include its uptake of water, which is taken to be fast, so they aren't like for like with a nonmetal's. It can take up only the case's own few waters, which it shares with any second metal, so it may still have too few. The etchant is met in TMAH, KOH and ammonia baths. Clusters and etchants are crossed systematically, so this needn't be a workable etch, and one step's rate isn't a film's etch rate.", "cluster_smiles": "[OH][Y]([OH])(<-[OH2])[O:2][Y:1]([OH])(<-[OH2])[F]", "etchant_smiles": "[OH-:3]", "numbered_atoms": "1 is the centre, 2 leaves it, and 3 or an atom like it attacks. Protons on N, O, S and halogens are free to move, so the names are of the starting forms.", "total_charge": -1, "method": {"search": "A learned potential (OrbMol-v2), with a correction for the solvent that we fitted to DFT, searched at random for the complexes, intermediates and saddles, with protons passing directly or by way of the other molecules. It kept only paths on which the named etchant breaks the named bond, though a water may bind the centre too, and which leave the cluster's other bonds whole. So an attack by another of the molecules, on another bond or on a capping group may be faster. It also left out structures with a further bridge to a metal, which can be much lower. Most of that search ran on a quicker network that we taught to copy the potential, which then refined the lowest. A second search tried more of the waters on each metal, and other ways of sharing them and their protons, at the minima and saddles of the likelier paths, and a third did so again at those that then seemed to decide the barrier. DFT converged those that seemed clearly lower, and ωB97M-V chose among them. B3LYP-D4 binds each of a metal's ligands about 10 kJ/mol more weakly than ωB97M-V. That, and its liking for H₃O⁺, were then allowed for in choosing those forms, the paths and the side wells. All structures are closed shells, so no path by way of radicals, or of the solid's own electrons and holes, was searched.", "structures_and_vibrations": "B3LYP-D4 in PySCF, in a C-PCM continuum of water with SMD's radii (but at least 2 Å for metals), then converged the lowest candidates, followed each saddle downhill to both its ends by relaxations in short steps, and gave the vibrations, by differences of its forces. Its basis is def2-SVP on H to F, and def2-TZVP on heavier atoms without the main groups' f functions, with diffuse functions on N, chalcogens and halogens. Every structure, vibration and energy here is from DFT or beyond. ", "energies": "Final energies are single points by PySCF, in the def2-TZVPD basis with density fitting, in SMD's continuum of water at 25 °C, with SMD18's radii for Br and I and at least 2 Å for each metal. Elements past Kr have def2's scalar-relativistic core potentials, and there is no other relativity, no spin–orbit coupling and no counterpoise correction. The second continuum is C-PCM, with 1.2 times the van der Waals radii (1.32 Å for H, and at least 2.4 Å for metals) and no surface tensions. The values in a vacuum are on the same structures. There most ions with two or more negative charges don't bind their last electrons, which only the basis holds in. CCSD(T) is a composite estimate of its basis limit in a vacuum, with ωB97M-V's solvation energy added: Hartree–Fock in quadruple zeta, MP2's correlation extrapolated from triple and quadruple zeta (both by PySCF), and Psi4's DLPNO-CCSD(T) less its local MP2 in triple zeta, with its normal cut-offs, but for a tight one on pairs and looser ones on triples. The bases are jun-cc-pV(n+d)Z for H, B to F and Al to Cl, cc-pwCVnZ for the d block, and aug-cc-pwCVnZ less its highest diffuse shell for the heavier p block, with core potentials from Cu on. The d block's outer cores and the heavier p block's d shells are correlated, and other cores are frozen. On 14 small reactions of ours, the local approximation was 0.014 eV (0.6% of their mean size) from canonical CCSD(T) on average, and at most 0.04 eV (3%), and bound every complex a little too weakly. ωB97M-V was repeated in def2-QZVPPD, as a check of the basis. Psi4 repeated ωB97M-V as a second code, with PCMSolver's IEF-PCM on the same spheres, in the median of five tilings. It began from PySCF's orbitals in a small basis, and took from PySCF SMD's surface tensions and any core potentials' integrals.", "charges_and_bond_orders": "Charges, Wiberg's bond orders (both in intrinsic atomic orbitals) and frontier levels are ωB97M-V's in SMD. Atoms are numbered by their lines in that point's own structure, and angles are in degrees.", "free_energies": "A free energy adds to each method's energy the zero-point and thermal terms of a rigid rotor and harmonic oscillator, with Grimme's free-rotor entropy for soft modes, at 1 mol/L. Each state is the lowest arrangement that was found for it, with no symmetry number or entropy of conformers, so values are for one bond. Changes of conformer and of hydrogen bonds, the moves of protons away from an intermediate's centre or within the reactants' and products' complexes, and a metal's uptake of water are all taken to be fast.", "barriers_and_rates": "The barrier is the largest rise in free energy along the path, from the separate reactants, their complex, or any intermediate that is reached before that rise's top. B3LYP-D4, with estimated thermal terms, judges which minima off the path are so reached. But where such a minimum seemed deep enough to raise the barrier, and its way in lay within about 30 kJ/mol of that top, ωB97M-V at 25 °C settles it for all methods. Every method's barrier is along the path that is lowest by ωB97M-V, which needn't be its own lowest. Rates are Eyring's, with no tunnelling or recrossing. The continuum is that of pure water at 25 °C at every temperature, which is a rough stand-in for a hot or concentrated bath, and its own entropy is counted in the energy. Bringing molecules together costs a gas's entropy here, so a barrier from the separate reactants probably grows too fast with temperature, by roughly 15 kJ/mol in 100 K, and these rates give no reliable activation energy."}, "known_errors": "These calculations missed their check against measurements, in every method. On 31 measured rates of molecules in water, ωB97M-V's barriers are 13 kJ/mol (17%) off on average, which is over a hundredfold in rate. It orders 49 of 53 clearly different pairs of molecules' rates rightly, but its differences are about as far off as the measured ones are large. Against 19 etch rates of Si, Ge and their compounds, each taken as one site's barrier, it's 27 kJ/mol (30%) off, and orders only 16 of 21 clear pairs rightly, so it doesn't predict selectivities. Its 22 activation energies are 30 kJ/mol (51%) too low on average. No molecule tested an oxidation, fluoride's attack on Si, or any bond of Si or Ge but Si–O, and nothing tested HfO₂, ZrO₂, a low-k film or any III–V compound but AlN. For metals, ωB97M-V's barriers are 15 kJ/mol (29%) too low on average for eight exchanges on dissolved Al and Ga. Against nine etch rates of metals' oxides they are 44 (54%) too low, and order only 8 of 14 clear pairs rightly. Water's own path also runs in such a bath, so a barrier above water's doesn't mean that this etchant slows the step. In our own tests, three new searches in place of the one, with an earlier and less thorough way of following them up, moved 102 barriers by 4 kJ/mol (6%) on average, 13 of them by over 10, and by at most 26. Converging and vibrating the structures again in a triple-zeta basis on every atom moved 21 smaller cases' barriers by 1.2 kJ/mol (1.4%) on average, and by at most 4. The forces leave out the grid's response. Adding it, on a finer grid, moved 34 structures' free energies by 0.3 kJ/mol on average (0.4% of a typical barrier), and by at most 3.", "separate_reactants": {"about": "The zero of every level is the cluster alone at 1 mol/L, and the etchant together with its waters at 1 mol/L, each in the continuum. The cluster's form has OH(Y) and OH(Y)(Y) in place of the named form's O(Y)(Y) and OH₂(Y), since none was found that is clearly lower by ωB97M-V. Its metal has taken up no more water there, so the other levels include any that it then binds.", "cluster": {"centre": "Y6", "centre's_charge": 1.62, "centre's_neighbours": [{"atoms": "Y6–O5", "group": "OH(Y), which leaves", "length_ang": 2.242, "bond_order": 0.48, "charge": -0.84, "hydrogen_bonds_accepted": 0}, {"atoms": "Y6–O7", "group": "OH", "length_ang": 2.193, "bond_order": 0.57, "charge": -0.89, "hydrogen_bonds_accepted": 1, "angle_from_the_leaving_atom": 101}, {"atoms": "Y6–O8", "group": "OH", "length_ang": 2.134, "bond_order": 0.74, "charge": -0.95, "hydrogen_bonds_accepted": 0, "angle_from_the_leaving_atom": 110}, {"atoms": "Y6–F9", "group": "F", "length_ang": 2.104, "bond_order": 0.61, "charge": -0.65, "hydrogen_bonds_accepted": 0, "angle_from_the_leaving_atom": 111}], "highest_filled_eV": -10.507, "lowest_empty_eV": 0.458}, "etchant_with_its_waters": {"molecules": "OH⁻ + 3 H₂O", "highest_filled_eV": -9.85}}, "mechanism": "hydrolysis, in which the metal's uptake of water isn't counted as a step of its own", "lowest_path_found": [{"point": "the reactants' complex", "molecules": "Y₂H₁₂O₉F⁻ + H₂O", "free_energy_at_25_C_kJ_per_mol": {"ωB97M-V": -89.5, "PBE0-D3(BJ)": -68.8, "r²SCAN-D4": -86.9, "LC-ωPBE-D3(BJ)": -74.9, "ωB97M-V in C-PCM": -157.5}, "energy_without_thermal_terms_by_ωB97M-V_kJ_per_mol": -173.2, "centre": "Y6", "centre's_charge": 1.38, "centre's_neighbours": [{"atoms": "Y6–O5", "group": "OH(Y), which leaves", "length_ang": 2.33, "bond_order": 0.4, "charge": -0.86, "hydrogen_bonds_accepted": 0}, {"atoms": "Y6–O7", "group": "OH", "length_ang": 2.226, "bond_order": 0.55, "charge": -0.89, "hydrogen_bonds_accepted": 1, "angle_from_the_leaving_atom": 87}, {"atoms": "Y6–O8", "group": "OH₂", "length_ang": 2.462, "bond_order": 0.27, "charge": -0.74, "hydrogen_bonds_accepted": 0, "angle_from_the_leaving_atom": 79}, {"atoms": "Y6–F9", "group": "F", "length_ang": 2.139, "bond_order": 0.58, "charge": -0.67, "hydrogen_bonds_accepted": 0, "angle_from_the_leaving_atom": 93}, {"atoms": "Y6–O11", "group": "OH₂", "length_ang": 2.445, "bond_order": 0.28, "charge": -0.77, "hydrogen_bonds_accepted": 0, "angle_from_the_leaving_atom": 86}, {"atoms": "Y6–O12", "group": "OH", "length_ang": 2.202, "bond_order": 0.65, "charge": -0.98, "hydrogen_bonds_accepted": 0, "angle_from_the_leaving_atom": 168}]}, {"point": "saddle 1", "what": "Between the two ends of its descents, Y6–O5 breaks.", "unstable_mode_per_cm": "56i", "that_mode_mostly_changes": ["O5–Y6"], "free_energy_at_25_C_kJ_per_mol": {"ωB97M-V": -54.3, "PBE0-D3(BJ)": -32.5, "r²SCAN-D4": -52.4, "LC-ωPBE-D3(BJ)": -41.5, "ωB97M-V in C-PCM": -125.8}, "energy_without_thermal_terms_by_ωB97M-V_kJ_per_mol": -124.8, "centre": "Y6", "centre's_charge": 1.45, "centre's_neighbours": [{"atoms": "Y6–O5", "group": "OH(Y), which leaves", "length_ang": 3.26, "bond_order": 0.07, "charge": -0.86, "hydrogen_bonds_accepted": 1}, {"atoms": "Y6–O7", "group": "OH", "length_ang": 2.163, "bond_order": 0.71, "charge": -0.96, "hydrogen_bonds_accepted": 0, "angle_from_the_leaving_atom": 167}, {"atoms": "Y6–O8", "group": "OH₂", "length_ang": 2.409, "bond_order": 0.29, "charge": -0.77, "hydrogen_bonds_accepted": 0, "angle_from_the_leaving_atom": 50}, {"atoms": "Y6–F9", "group": "F", "length_ang": 2.152, "bond_order": 0.55, "charge": -0.68, "hydrogen_bonds_accepted": 0, "angle_from_the_leaving_atom": 77}, {"atoms": "Y6–O11", "group": "OH", "length_ang": 2.264, "bond_order": 0.48, "charge": -0.92, "hydrogen_bonds_accepted": 1, "angle_from_the_leaving_atom": 86}, {"atoms": "Y6–O12", "group": "OH", "length_ang": 2.22, "bond_order": 0.54, "charge": -0.91, "hydrogen_bonds_accepted": 1, "angle_from_the_leaving_atom": 83}]}, {"point": "the products' complex", "molecules": "YH₉O₆ + YH₅O₄F⁻", "free_energy_at_25_C_kJ_per_mol": {"ωB97M-V": -61.7, "PBE0-D3(BJ)": -39.1, "r²SCAN-D4": -57.9, "LC-ωPBE-D3(BJ)": -47.0, "ωB97M-V in C-PCM": -123.9}, "energy_without_thermal_terms_by_ωB97M-V_kJ_per_mol": -132.5, "centre": "Y6", "centre's_charge": 1.47, "centre's_neighbours": [{"atoms": "Y6–O5", "group": "OH₂(Y), which leaves", "length_ang": 3.494, "bond_order": 0, "charge": -0.76, "hydrogen_bonds_accepted": 0}, {"atoms": "Y6–O7", "group": "OH₂", "length_ang": 2.39, "bond_order": 0.32, "charge": -0.76, "hydrogen_bonds_accepted": 0}, {"atoms": "Y6–O8", "group": "OH", "length_ang": 2.194, "bond_order": 0.66, "charge": -0.98, "hydrogen_bonds_accepted": 0}, {"atoms": "Y6–F9", "group": "F", "length_ang": 2.136, "bond_order": 0.58, "charge": -0.67, "hydrogen_bonds_accepted": 0}, {"atoms": "Y6–O12", "group": "OH", "length_ang": 2.222, "bond_order": 0.55, "charge": -0.95, "hydrogen_bonds_accepted": 1}, {"atoms": "Y6–O13", "group": "OH", "length_ang": 2.245, "bond_order": 0.5, "charge": -0.9, "hydrogen_bonds_accepted": 2}]}], "barrier": {"at_25_C_kJ_per_mol": {"ωB97M-V": 35.2, "PBE0-D3(BJ)": 36.3, "r²SCAN-D4": 34.5, "LC-ωPBE-D3(BJ)": 33.4, "ωB97M-V in C-PCM": 33.6}, "range_over_the_methods_kJ_per_mol": 2.9, "that_range_as_percent_of_ωB97M-V's_barrier": 8, "by_ωB97M-V_it_runs": "from the reactants' complex to saddle 1", "its_parts_by_ωB97M-V_kJ_per_mol": {"energy_in_a_vacuum": 77.7, "the_continuum": -29.3, "zero_point_energy": -9.9, "thermal_enthalpy": 2.5, "minus_T_times_entropy": -5.8}, "the_same_rise_by_the_structures'_B3LYP-D4_kJ_per_mol": 36.7, "the_same_rise_in_repeats_kJ_per_mol": {"ωB97M-V/def2-QZVPPD": 35.1, "ωB97M-V by Psi4": 35.1}}, "rates": [{"celsius": 25, "barrier_by_ωB97M-V_kJ_per_mol": 35.2, "log10_of_the_rate_per_second_with_1_mol_per_L_of_etchant": {"ωB97M-V": 6.6, "PBE0-D3(BJ)": 6.4, "r²SCAN-D4": 6.7, "LC-ωPBE-D3(BJ)": 6.9, "ωB97M-V in C-PCM": 6.9}}, {"celsius": 80, "barrier_by_ωB97M-V_kJ_per_mol": 34.4, "log10_of_the_rate_per_second_with_1_mol_per_L_of_etchant": {"ωB97M-V": 7.8, "PBE0-D3(BJ)": 7.6, "r²SCAN-D4": 7.9, "LC-ωPBE-D3(BJ)": 8.0, "ωB97M-V in C-PCM": 8.2}}], "net_reaction": {"about": "That bond's reaction with the neutral reagent, between separate molecules in the continuum with no explicit water, each at 1 mol/L but for water, which is pure. The form of [OH][Y]([OH])(<-[OH2])[O][Y]([OH])(<-[OH2])[F] that is used has OH(Y) and OH(Y)(Y) in place of the named form's O(Y)(Y) and OH₂(Y), since none was found that is clearly lower by ωB97M-V. Against eight measured equilibria, ωB97M-V's net reactions are 28 kJ/mol (109%) too favourable for the four in which HF replaces a borate's OH, and 6 (47%) off on average for the rest.", "smiles": "O + [OH][Y]([OH])(<-[OH2])[O][Y]([OH])(<-[OH2])[F] >> [OH][Y]([OH])(<-[OH2])[F] + [OH][Y]([OH])([OH])<-[OH2]", "free_energy_at_25_C_kJ_per_mol": {"ωB97M-V": 39.3, "PBE0-D3(BJ)": 45.6, "r²SCAN-D4": 43.3, "LC-ωPBE-D3(BJ)": 43.6, "CCSD(T)": 39.9, "ωB97M-V in C-PCM": 49.2}, "energy_without_thermal_terms_by_ωB97M-V_kJ_per_mol": 70.7}, "starts_in_the_search": 10789, "series": ["M(OH)F(H₂O)–OM(OH)₂(H₂O), in which what changes is the element M", "Y(OH)F(H₂O)–OY(OH)₂(H₂O) with each etchant"], "structures_ang": {"the separate cluster": ["O 0.998 -3.219 0.296", "Y 0.105 -1.608 -0.771", "O -1.056 -2.201 -2.450", "O 1.674 0.009 -1.302", "O -1.166 -0.348 0.561", "Y -0.791 1.825 0.968", "O 1.219 2.051 0.122", "O -0.811 2.196 3.070", "F -2.149 3.045 -0.077", "H 1.009 -4.166 0.102", "H -1.150 -3.060 -2.882", "H 1.545 0.882 -0.743", "H 1.807 0.273 -2.225", "H 1.986 2.335 0.639", "H -1.369 2.773 3.607", "H -1.850 -0.788 1.087"], "the reactants' complex": ["O 1.362 0.485 2.021", "Y 1.761 -1.031 0.460", "O 3.338 -2.517 0.578", "O 0.354 -2.402 1.866", "O 0.017 -1.203 -0.950", "Y -2.008 -0.198 -0.388", "O -1.956 -1.393 1.490", "O -1.381 1.120 -2.370", "F -3.136 -1.504 -1.651", "O 2.669 0.432 -0.956", "O -0.643 1.536 0.668", "O -3.727 1.129 -0.024", "O 0.914 2.234 -1.534", "H 1.134 0.205 2.919", "H 3.519 -3.158 1.277", "H -0.609 -2.037 1.768", "H 0.311 -3.344 1.646", "H 1.665 1.564 -1.342", "H -2.011 1.809 -2.633", "H 0.243 -1.123 -1.888", "H -0.523 1.591 -2.189", "H -0.130 1.986 -0.039", "H 0.071 1.168 1.279", "H -3.708 1.980 0.433", "H 3.567 0.774 -0.847", "H 1.325 3.033 -1.891", "H -2.420 -1.137 2.298"], "saddle 1": ["O 1.012 1.480 0.680", "Y 1.736 -0.659 -0.156", "O 2.413 -2.727 -0.373", "O 0.146 -1.376 1.483", "O 0.165 -0.556 -1.723", "Y -2.703 0.415 -0.514", "O -4.619 1.342 -0.127", "O -1.327 1.413 -2.221", "F -3.263 -0.903 -2.121", "O 3.325 0.377 -1.227", "O -1.489 1.820 0.782", "O -2.344 -1.219 0.946", "O 3.086 -0.501 1.913", "H -0.016 1.648 0.738", "H 3.192 -3.007 -0.872", "H 0.261 -1.120 2.409", "H -0.867 -1.331 1.287", "H 3.932 -0.978 1.914", "H -0.892 2.240 -1.963", "H -0.042 -1.304 -2.299", "H -0.613 0.668 -2.131", "H 1.398 2.265 0.266", "H -1.763 1.925 1.704", "H -2.722 -2.095 0.791", "H 4.152 0.774 -0.927", "H 3.298 0.395 2.221", "H -5.455 1.012 -0.481"], "the products' complex": ["O 2.111 0.308 0.797", "Y 1.539 -1.260 -0.682", "O 2.784 -2.924 -0.067", "O -0.167 -1.854 0.950", "O -0.370 -0.038 -1.532", "Y -1.806 1.986 0.928", "O 0.174 1.319 2.089", "O -2.127 3.204 2.723", "F -3.631 2.584 -0.006", "O 2.721 -0.531 -2.363", "O 0.299 -2.921 -2.031", "O -0.469 2.511 -0.768", "O -2.136 -0.211 0.608", "H 2.729 0.999 0.525", "H 2.667 -3.866 0.105", "H 0.123 -1.835 1.874", "H -0.981 -1.240 0.895", "H -0.183 -2.578 -2.800", "H -0.302 0.956 -1.381", "H -1.144 -0.267 -0.963", "H -2.912 3.750 2.862", "H 0.527 1.894 2.783", "H 0.811 -3.676 -2.364", "H -0.773 3.123 -1.452", "H 2.543 0.256 -2.893", "H -3.014 -0.616 0.585", "H 0.988 0.927 1.577"]}, "run_times": ["search by a learned potential (OrbMol-v2) plus a model of solvation (27 atoms): 665 s on 32 vCPUs (AMD EPYC).", "convergence of saddles, with the descents to their ends, by B3LYP-D4 in C-PCM water, in PySCF, 2 runs (27 atoms): 770 to 1,100 s each on 16 vCPUs (AMD EPYC, Intel Xeon).", "relaxation of the lowest candidates by B3LYP-D4 in C-PCM water, in PySCF, 3 runs (27 atoms): 274 to 734 s each on 16 vCPUs (AMD EPYC).", "search by a learned potential (OrbMol-v2) plus a model of solvation, 7 runs (11 to 27 atoms): 84 to 910 s each on 16 vCPUs (AMD EPYC, Intel Xeon).", "vibrations by B3LYP-D4 in C-PCM water, in PySCF, 5 runs (27 atoms): 576 to 1,114 s each on 32 vCPUs (AMD EPYC, Intel Xeon).", "def2-TZVPD single points in PySCF, in four functionals in SMD water, and in ωB97M-V also in C-PCM and a vacuum, 5 runs (27 atoms): 600 to 920 s each on 8 vCPUs (AMD EPYC).", "relaxation of the lowest candidates by B3LYP-D4 in C-PCM water, in PySCF, 2 runs (16 atoms): 291 to 478 s each on 8 vCPUs (AMD EPYC).", "vibrations by B3LYP-D4 in C-PCM water, in PySCF, 2 runs (16 atoms): 281 to 327 s each on 16 vCPUs (AMD EPYC, Intel Xeon).", "def2-TZVPD single points in PySCF, in four functionals in SMD water, and in ωB97M-V also in C-PCM and a vacuum, 6 runs (3 to 16 atoms): 18 to 558 s each on 4 vCPUs (AMD EPYC, Intel Xeon).", "relaxation of the lowest candidates by B3LYP-D4 in C-PCM water, in PySCF, 4 runs (3 to 11 atoms): 17 to 180 s each on 4 vCPUs (AMD EPYC).", "vibrations by B3LYP-D4 in C-PCM water, in PySCF, 4 runs (3 to 11 atoms): 7 to 194 s each on 4 vCPUs (AMD EPYC, Intel Xeon).", "search by a learned potential (OrbMol-v2) plus a model of solvation, 3 runs (3 to 10 atoms): 10 to 288 s each on 4 vCPUs (AMD EPYC).", "ωB97M-V/def2-QZVPPD single point in SMD water, in PySCF, 3 runs (27 atoms): 358 to 434 s each on 16 vCPUs (AMD EPYC).", "ωB97M-V/def2-QZVPPD single point in SMD water, in PySCF (16 atoms): 207 s on 8 vCPUs (AMD EPYC).", "ωB97M-V/def2-QZVPPD single point in SMD water, in PySCF (11 atoms): 61 s on 4 vCPUs (AMD EPYC)."]}